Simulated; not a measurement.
{"formula": "CaO", "space_group": "Fm-3m", "property": "the elastic constants, and the bulk, shear and Young's moduli", "method": {"name": "small strains, starting from the crystal as relaxed in revTPSS", "program": "VASP 6.6.1", "run_in": "revTPSS", "as_run": ["VASP strained the relaxed crystal, in revTPSS."], "in_general": "The cell is strained slightly along each independent direction, its atoms are relaxed, and the elastic constants are read from the stresses, in the ground state's own method and magnetic order. The moduli are Hill's means for a dense polycrystal at 0 K. They say how a perfect crystal gives at first, and nothing of when it yields or breaks. Our DFT code, VASP or ABINIT gives the forces and stresses, and our own scripts fit the constants to them. Outside our DFT code they also relax the atoms, and they correct VASP's stress for its cutoff."}, "notes": ["VASP strained the relaxed crystal, in revTPSS."], "values": {"bulk_modulus_in_GPa": 110, "shear_modulus_in_GPa": 79, "Young's_modulus_in_GPa": 191}, "structure": {"cell": {"a": 4.806}, "sites": [["Ca", "4a", 0, 0, 0], ["O", "4b", 0.5, 0.5, 0.5]], "relaxed_in": "revTPSS", "starting_structure": "a measured one from the Crystallography Open Database"}, "notes_on_the_results": {"notes": ["Elastic constants in GPa (atoms relaxed under strains of about 1%): C₁₁ = 221, C₁₂ = 55.0, C₄₄ = 76.1.", "A polycrystal, by Hill's mean: bulk modulus 110 GPa, shear modulus 78.7 GPa, Young's modulus 191 GPa, Poisson's ratio 0.21."]}, "run_times": {"this_calculation": ["The learned potential PET-OMat, finite-difference Hessian to precondition DFT's relaxation, 2 runs (2 atoms): 1 s each on 4 vCPUs (Intel Xeon).", "VASP, revTPSS relaxation in a fixed cell for the elastic constants, 2 runs (2 atoms, 9×9×9 k-mesh, 1 step): 26 to 27 s each on 4 vCPUs (AMD EPYC).", "Together these used 3.7 vCPU-minutes."]}}